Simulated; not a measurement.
{"formula": "AlP", "space_group": "F-43m", "property": "sound speeds, the Debye temperature, and rough estimates of the thermal conductivity", "method": {"name": "Christoffel's equation for sound, starting from the crystal as relaxed in BLYP", "program": "dft", "run_in": "BLYP", "by_quantity": ["Debye temperature, longitudinal speed of sound, transverse speed of sound: BLYP, from the elastic constants"], "in_general": "The elastic constants, from strained cells in the ground state's own method, give the speeds and the Debye temperature. Cahill's model gives the conductivity of a glass, and Slack's formula a rough one for the crystal, with no scattering calculated and the anharmonicity guessed from Poisson's ratio. In our test on 51 measured crystals, with r²SCAN's elastic constants, Slack's was typically off by a factor of 2.6, either way. The ground state's own program gives the stresses. Our own scripts fit the elastic constants to them, and apply the published formulas."}, "structure": {"cell": {"a": 5.562}, "sites": [["Al", "4a", 0, 0, 0], ["P", "4c", 0.25, 0.25, 0.25]], "relaxed_in": "BLYP", "starting_structure": "a measured one from the Crystallography Open Database"}, "values": {"longitudinal_sound_speed_of_a_polycrystal_in_km/s": 7.95, "shear_sound_speed_of_a_polycrystal_in_km/s": 4.72, "Debye_mean_of_the_sound_speeds_in_km/s": 5.19, "highest_sound_speed_in_any_direction_in_km/s": 8.43, "lowest_sound_speed_in_any_direction_in_km/s": 3.96, "acoustic_impedance_of_a_polycrystal_in_MRayl": 17.8, "Debye_temperature_from_the_elastic_constants_in_K": 555, "least_lattice_thermal_conductivity_at_300_K_by_Cahill's_model_in_W/(m_K)": 1.03, "lattice_thermal_conductivity_at_300_K_by_Slack's_formula_in_W/(m_K)": 47.7}, "notes_on_the_results": {"notes": ["Sound, from the elastic constants by the DFT code's BLYP: in a polycrystal 7.95 km/s lengthwise and 4.72 in shear, from a bulk modulus of 75.2 GPa, a shear modulus of 49.8 GPa and a density of 2.24 g/cm³. Its acoustic impedance is 17.8 MRayl.", "The three waves' speeds in km/s are 7.38, 5.30 and 5.30 along a. Over all directions they range from 3.96 to 8.43.", "Debye temperature: 555 K, from a mean speed of 5.19 km/s, which is over the single crystal's directions and weights the slowest waves most.", "Cahill's model gives 1.03 W/(m K) at 300 K for the conductivity that its lattice would have as a glass, which is roughly the least that it could have.", "Slack's formula gives 48 W/(m K) at 300 K, for 2 atoms in the primitive cell and a Grüneisen parameter of 1.40, which is only guessed from Poisson's ratio, 0.23. No scattering of phonons was calculated."]}, "run_times": {"this_calculation": ["BLYP relaxation in a fixed cell for the elastic constants, 2 runs (2 atoms, 432 k-points, 3 steps): 3 s each on 4 vCPUs (Intel Xeon)."]}}